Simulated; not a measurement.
{"formula": "Sc3HfNi2", "space_group": "Pmc2_1", "property": "optical response and colour of a metal", "method": {"name": "r²SCAN", "program": "dft", "known_error": "In our tests on 21 metals, its reflectance near 633 nm missed the measured one by 4 percentage points in the median, but by 19 to 28 in copper, TiN and AuAl₂, and in an earlier test by 38 in VN."}, "notes": ["The spectrum is that of independent particles, without local fields or spin–orbit coupling. The free electrons' damping isn't calculated, but taken as 0.1 eV. The transitions between bands are smeared by 0.1 eV, and their lifetimes, which would smooth peaks and dips, are left out.", "A reflectance is a flat surface's at normal incidence, and the colour is that of its mirror reflection in daylight. They and ε are means over polarisations. The film is free-standing and has that mean ε, and the sunlight is AM1.5G. The sphere is far smaller than the wavelength, and a value for a range is a mean over photon energy. The dip is the lowest clear local minimum from 390 to 750 nm, and its place is only rough.", "The lowest plasmon is taken as the first energy at which ε₁ rises through zero with an ε₂ under 2, or under 5 if that zero is sharp. The strongest peak of energy loss can lie far higher. Over 8 eV ε₁ often grazes zero, so the plasmon can be many eV wide, and another zero could have counted. Its energy hasn't been tested against measurement."], "structure": {"cell": {"a": 4.464, "b": 7.939, "c": 6.226}, "sites": [["Sc", "2a", 0, 0.0823, 0], ["Sc", "2a", 0, 0.3309, 0.371], ["Sc", "2b", 0.5, 0.1631, 0.66], ["Hf", "2b", 0.5, 0.4247, 0.0283], ["Ni", "2a", 0, 0.351, 0.7852], ["Ni", "2b", 0.5, 0.1631, 0.2501]], "relaxed_in": "r²SCAN", "starting_structure": "a calculated one from the Alexandria database"}, "values": {"unscreened_plasma_energy_of_free_electrons_eV": 2.31, "least_unscreened_plasma_energy_over_polarisations_eV": 2.05, "polarisation_of_plasmon_and_onset": "along a", "lowest_plasmon_eV": 14.08, "interband_onset_eV": null, "reflectance_percent": {"450 nm": 44, "550 nm": 49, "633 nm": 50, "650 nm": 50}, "permittivity_at_633_nm": {"ε1": 3.7, "ε2": 19}, "dip_in_reflectance": {"wavelength_nm": 440, "reflectance_percent": 44}, "interband_ε2": {"0.5 eV": 55, "0.75 eV": 32, "1 eV": 23, "1.25 eV": 21, "1.5 eV": 21, "2 eV": 19, "3 eV": 14, "5 eV": 7.7}, "colour_CIELAB": {"L*": 76, "a*": -1, "b*": 5, "C*": 5}, "sunlight_absorbed_by_an_opaque_piece_percent": 48, "daylight_through_a_10_nm_film_percent": 26, "width_of_hyperbolic_range_eV": 0.0, "absorption_of_a_small_sphere_in_water_um2_per_um3": {"400 to 700 nm": 14, "700 to 1350 nm": 5.9}, "mean_interband_ε2_from_800_to_2500_nm": 28}, "ground_state": {"method": "r²SCAN", "program": "dft", "energy_above_hull_meV_per_atom": 27, "magnetic_order": "none"}, "notes_on_the_results": {"notes": ["The free electrons' plasma energy is 2.31 eV (2.7 along a, 2.1 along b and 2.1 along c). The plasmon is given for light polarised along a, where the crystal conducts best. That polarisation's ε₁ first rises through zero at 1.05 eV, but with an ε₂ of 16 that is too damped to count as a plasmon. The lowest zero that is sharp, or has little loss, is the plasmon at 14.08 eV.", "Up to 8 eV, the mean ε₂ of the transitions between bands has a local peak of 16 at 3.3 eV. For light polarised along a, the ε₂ of the transitions between bands is already over 1 at 0.3 eV, the lowest energy that is looked at, so no onset is given. A clear window, in which it stays under 1 just above the plasmon, is looked for only where the plasmon lies under 5 eV.", "At 633 nm, depending on the polarisation, it reflects 47% along a, 54% along b and 50% along c, a contrast of 8 points by the unrounded values.", "The absorption of a small sphere of it in water has no strong, clear peak between 0.5 and 5 eV, but rises to 69 μm² per μm³ by 5 eV. The sphere's plasmon needs ε₁ near −3.5 and a small ε₂.", "From 0.79 eV to 1.05 eV, ε₁ is negative for one polarisation and positive for another, and that is the widest of several such stretches. But to count as hyperbolic it has to be larger in size than ε₂ in both, and no such range is 0.05 eV wide. Within that stretch it comes nearest at 0.98 eV, where ε is −4.0 + 17i along a, 5.7 + 26i along b and 2.7 + 28i along c.", "The remaining notes are on the crystal's structure and ground state.", "Another structure of this formula, one built by analogy with a form of Mg₃TiNi₂, in space group Fd-3m, lies 19 meV per atom below the crystal."]}, "run_times": {"this_property": ["r²SCAN single point with independent-particle optics (12 atoms, 280 k-points, 140-point k-mesh for the optics, 222 bands, k·p interpolation between the k-points): 4.0 min on 4 vCPUs (Intel Xeon)."]}}